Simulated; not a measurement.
{"formula": "MgHfN2", "space_group": "I4_1/amd", "property": "point defect", "of": {"defect": "Li on Mg's site"}, "method": {"name": "r²SCAN supercell at one k-point, searched from several starting structures in PBEsol, relaxed in VASP, given its energies by single points in our DFT code, corrected for its size, and set against HSE06's band edges", "program": "VASP 6.6.1 for the supercells' structures, with our DFT code for their energies, our DFT code for the band edges and the permittivity, and pydefect 0.10.1 for the correction", "known_error": "Twenty-four acceptors' levels were 0.26 eV from measured ones on average, and mostly too deep; formation energies were 0.5 eV off for Schottky and Frenkel pairs, nearly all in halides, and a like calculation of neutral oxygen vacancies was 0.8 eV off. All those tests but the oxygen vacancies' had VASP's energies for the supercells, and not our DFT code's. The cells weren't relaxed again in our DFT code, which would usually change the energies only slightly."}, "notes": ["Charges from +1 to −1 were calculated, in a supercell of 80 atoms whose images lie 9.9 Å apart. There, at one mean-value k-point, away from Γ, VASP relaxed six defect structures with PBEsol, and then, with r²SCAN, the best at each charge that the defect held. A relaxation stops, often at its first step in the second functional, once it is predicted to gain under 4 meV more in the first or 8 meV in the second, and that gain is counted. One that runs out of steps may have up to 50 meV left. The size correction (after Kumagai and Oba) uses a static permittivity of 38 to 46 by axis.", "N₂ is taken as no richer than at 1000 K and 1 bar, and all else is at 0 K.", "Only the nearest neighbours are listed, so longer bonds may be left out.", "The remaining notes are on the crystal's structure and ground state.", "The gap in r²SCAN is typically 20 to 30% too narrow, by our tests."], "values": {"host_band_gap_eV": 1.78, "stable_charges": [0, -1], "transition_levels": [{"charges": "0/-1", "above_valence_band_eV": 0.01, "below_conduction_band_eV": 1.78, "kind": "shallow acceptor"}], "formation_energy_with_fermi_level_at_valence_band_top_eV": {"0": 1.8, "-1": 1.81}, "formation_energy_with_fermi_level_in_mid_gap_eV": 0.92, "growth_for_these_energies": {"favours_the_defect": "most", "chemical_potentials_from_elements_at_0_K_eV": {"Li": -0.62, "Mg": -1.17}, "in_equilibrium_with": ["N₂ gas at 1000 K and 1 bar", "solid LiHf₂N₃ (structure by analogy)", "solid Li₂HfN₂ from the Materials Project"]}}, "structure": {"origin_choice": 2, "cell": {"a": 4.418, "c": 9.142}, "sites": [["Mg", "4a", 0, 0.75, 0.125], ["Hf", "4b", 0, 0.25, 0.375], ["N", "8e", 0, 0.25, 0.1353]], "relaxed_in": "r²SCAN", "starting_structure": "a calculated one from the Open Quantum Materials Database"}, "ground_state": {"method": "r²SCAN", "program": "our DFT code", "energy_above_hull_meV_per_atom": 0, "magnetic_order": "none"}, "notes_on_the_results": {"notes": ["Aligned by the mean electrostatic potential, HSE06's valence-band top lies 0.50 eV below r²SCAN's, and its conduction-band bottom 0.04 eV above r²SCAN's, whose gap is 1.25 eV with the supercell's settings. These values leave out spin–orbit coupling, which narrows the ground state's gap by 0.06 eV. Unless it is said below, a deep level stays put while those edges move, so its depth changes by that edge's shift.", "The formation energies and levels are from single points in our DFT code with r²SCAN, at the same k-point, on the structures that VASP relaxed: the perfect cell's and the defect's at a charge of −1. The elements' energies are our DFT code's too, as the chemical potentials are. The structures, the spins, the orbitals that decide which states count and the band masses are VASP's. So are r²SCAN's own gap and band edges above.", "The level (0/−1) is shallow: no deeper state of its hole was found by a search that began in PBEsol, and a hydrogen-like model with a calculated band mass of 0.66 free-electron masses binds it by under 0.01 eV.", "At a charge of −1, it has 6 N at 2.23 to 2.45 Å, where Mg had 6 N at 2.21 to 2.38 Å."]}, "run_times": {"this_property": ["Our DFT code, r²SCAN single point, 3 runs: from 7 s (8 atoms, 5×5×5 k-mesh) to 56 s (80 atoms, 1 k-point, charged cell) on 4 vCPUs, summing to 1.9 min.", "Our DFT code, HSE06 single point (8 atoms, 6×6×6 k-mesh): 21 s on 16 vCPUs (AMD EPYC).", "Our DFT code, r²SCAN single point with band energies (8 atoms, 245 k-points, bands at 4 k-points): 7 s on 4 vCPUs (AMD EPYC).", "Our DFT code, r²SCAN DFPT Γ-point phonons, permittivity and Born charges with their ground state (8 atoms, 245 k-points, further k-points of its own for the field's response): 14 s on 16 vCPUs (AMD EPYC).", "pydefect, finite-size charge corrections, 7 runs: 2 to 3 s each on 4 vCPUs (AMD EPYC), summing to 17 s.", "Its runs, timed or not, include those on the perfect crystal, and any on an element, but not those behind its hull of competing phases."]}}